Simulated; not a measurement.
{"formula": "MgZrIrPt", "space_group": "I-4m2", "property": "orbital make-up of the electronic states", "method": {"name": "r²SCAN, with Löwdin's projections of the states", "program": "our DFT code", "known_error": "In our tests on 61 crystals, our DFT code and VASP agreed within 0.05 eV on a centre and 1 point on a share nine times in ten, but another choice of orbitals often changes a share by 10 to 60% of itself, and typically moves a centre by 0.1 eV, or by 0.3 for an early metal's d and 0.7 for a metal's p."}, "notes": ["Our DFT code projects the states on free atoms' orbitals, made orthogonal by Löwdin's method, and our own script averages over energy, so counts and shares are approximate.", "A shell's centre is the mean energy of the middle 80% of its filled states, over all its element's atoms, and its marks are the means around their 10% and 90% points. Its count includes its share of the bonds, so a formally empty shell has one too.", "Energies are from the Fermi level, and states are counted down to −12 eV, or −17 for Zr 4d. A shell may have gaps between its marks, so its centre is a mean and needn't be a level. Weight in a distant band can pull a mark far out, and the centre too.", "Densities of states are of both spins, and are converged to about 5%, except beside narrow peaks and in dips. Those at the Fermi level are averaged over about 0.1 eV, so beside a steep edge they take in its tail.", "The rest of the states lies in shells that aren't named, such as most elements' outer s, or in no orbital, as between the atoms. Most metals' empty p shells aren't projected on, so their neighbours' counts and shares take in part of that weight.", "These states are calculated without spin–orbit coupling, which would split Ir 5d and Pt 5d."], "values": {"filled_shells": {"Zr 4d": {"electrons_per_atom": 3.1, "centre_eV": -3.35, "lower_mark_eV": -5.6, "upper_mark_eV": -0.7}, "Ir 5d": {"electrons_per_atom": 8.2, "centre_eV": -2.95, "lower_mark_eV": -5.0, "upper_mark_eV": -1.7}, "Pt 5d": {"electrons_per_atom": 9.0, "centre_eV": -4.11, "lower_mark_eV": -5.4, "upper_mark_eV": -2.2}}, "states_at_the_fermi_level_per_eV_per_atom": 0.25, "mean_states_per_eV_per_atom_in_ranges_from_the_fermi_level": {"−1.5 to 0 eV": 0.35, "−0.3 to 0 eV": 0.25, "0 to 0.3 eV": 0.3, "0 to 1.5 eV": 0.55}, "shares_at_the_fermi_level_percent": {"Zr 4d": 37, "Ir 5d": 17, "Pt 5d": 12, "the rest": 34}, "states_at_the_fermi_level_per_eV_per_atom_of_its_element": {"Zr 4d": 0.38, "Ir 5d": 0.17, "Pt 5d": 0.12}}, "structure": {"cell": {"a": 4.306, "c": 7.179}, "sites": [["Mg", "2a", 0, 0, 0], ["Zr", "2b", 0, 0, 0.5], ["Ir", "2c", 0, 0.5, 0.25], ["Pt", "2d", 0, 0.5, 0.75]], "relaxed_in": "r²SCAN", "starting_structure": "a calculated one from the Alexandria database"}, "ground_state": {"method": "r²SCAN", "program": "our DFT code", "energy_above_hull_meV_per_atom": 30, "magnetic_order": "none"}, "notes_on_the_results": {"notes": ["Within 1.5 eV of the Fermi level the density of states, per eV and atom and averaged over about 0.1 eV, is highest (0.74) at +1.10 eV. Within 1.5 eV of the Fermi level it is lowest (0.25) at −0.10 eV."]}, "run_times": {"this_property": ["Our DFT code, r²SCAN single point with density of states (4 atoms, 10×10×10 k-mesh, 18×18×18 k-mesh for the density of states): 39 s on 4 vCPUs (AMD EPYC)."]}}